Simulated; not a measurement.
{"formula": "K4AuOBr", "space_group": "Cmcm", "property": "orbital make-up of the electronic states", "method": {"name": "r²SCAN+rVV10, with Löwdin's projections of the states", "program": "our DFT code", "known_error": "In our tests on 61 crystals, our DFT code and VASP agreed within 0.05 eV on a centre and 1 point on a share nine times in ten, but another choice of orbitals often changes a share by 10 to 60% of itself, and typically moves a centre by 0.1 eV, or by 0.3 for an early metal's d and 0.7 for a metal's p."}, "notes": ["Our DFT code projects the states on free atoms' orbitals, made orthogonal by Löwdin's method, and our own script averages over energy, so counts and shares are approximate.", "A shell's centre is the mean energy of the middle 80% of its filled states, over all its element's atoms, and its marks are the means around their 10% and 90% points. Its count includes its share of the bonds, so a formally empty shell has one too.", "What a shell has below the lowest energy that is counted, as in the 2s bands of N, O and F, is left out, so its count can be short.", "Energies are from the valence-band top, and states are counted down to −12 eV, or −17 for K 3p. A shell may have gaps between its marks, so its centre is a mean and needn't be a level. Weight in a distant band can pull a mark far out, and the centre too.", "The shares of the highest filled and the lowest empty state are means over any states that are degenerate with them. Those within 0.3 eV can differ, since a flatter band nearby can outweigh that state.", "These states are calculated without spin–orbit coupling, which would split Au 5d and Br 4p.", "The remaining notes are on the crystal's structure and ground state.", "In our tests on compounds of Rh, Ir, Pd, Pt or Au with oxygen or a halogen, the gap in r²SCAN+rVV10 was typically 30 to 50% narrower than HSE06's, which may itself be too wide."], "caution": "Some of these results are doubtful; see the notes after them.", "structure": {"cell": {"a": 7.232, "b": 16.407, "c": 7.227}, "sites": [["K", "4c", 0, 0.0936, 0.25], ["K", "4c", 0, 0.4048, 0.25], ["K", "8d", 0.25, 0.25, 0], ["Au", "4c", 0, 0.6062, 0.25], ["O", "4c", 0, 0.2496, 0.25], ["Br", "4c", 0, 0.8928, 0.25]], "relaxed_in": "r²SCAN+rVV10", "starting_structure": "a calculated one from the Alexandria database"}, "values": {"filled_shells": {"K 3p": {"electrons_per_atom": 6.0, "centre_eV": -14.07, "lower_mark_eV": -14.6, "upper_mark_eV": -13.2}, "Au 5d": {"electrons_per_atom": 9.9, "centre_eV": -3.4, "lower_mark_eV": -3.5, "upper_mark_eV": -3.3}, "O 2p": {"electrons_per_atom": 5.4, "centre_eV": -0.51, "lower_mark_eV": -0.8, "upper_mark_eV": -0.1}, "Br 4p": {"electrons_per_atom": 5.7, "centre_eV": -3.85, "lower_mark_eV": -4.0, "upper_mark_eV": -3.6}}, "shares_within_0.3_eV_of_the_valence_band_top_percent": {"O 2p": 92, "the rest": 8}, "shares_within_0.3_eV_of_the_conduction_band_bottom_percent": {"O 2p": 3, "Br 4p": 2, "the rest": 95}, "shares_of_the_highest_filled_state_percent": {"O 2p": 94, "the rest": 6}, "shares_of_the_lowest_empty_state_percent": {"O 2p": 6, "Br 4p": 1, "the rest": 93}}, "ground_state": {"method": "r²SCAN+rVV10", "program": "our DFT code", "energy_above_hull_meV_per_atom": 30, "magnetic_order": "none"}, "notes_on_the_results": {"notes": ["The highest energy at which K 3p holds most of the states is −12.67 eV, and the next band begins 8.55 eV above that.", "The rest of the states lies in shells that aren't named, such as most elements' outer s, or in no orbital, as between the atoms. At the conduction-band bottom it is so large that the named shells are a poor description. Most metals' empty p shells aren't projected on, so their neighbours' counts and shares take in part of that weight."]}, "run_times": {"this_property": ["Our DFT code, r²SCAN+rVV10 single point with density of states (14 atoms, 4×4×4 k-mesh, 648-point k-mesh for the density of states): 56 s on 16 vCPUs (Intel Xeon)."]}}